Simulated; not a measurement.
{"formula": "Ag7Au5", "space_group": "Pmm2", "property": "relaxed structure and formation energy", "method": {"name": "r²SCAN", "program": "dft", "known_error": "On alloys and other crystals with few anions or none in our tests, it missed measured formation enthalpies by 0.05 eV per atom and volumes by 1.5% on average. Its competing phases and elements may have used any of our builds. Put on one zero, their energies agreed within 0.13 meV per atom in nine of ten, but about one magnetic run in fifty ended in another state."}, "notes": ["A learned potential took the relaxation's first steps, and DFT finished it. No distortion of lower symmetry was looked for, except any that an order of spins or orbitals brings, so the crystal may be unstable against one.", "The values with spin–orbit coupling rest on a further run, with no atom moved. All the others leave it out.", "The hull is built from a list of measured and predicted phases of these elements, in the same method. Most of those were relaxed by a learned potential and then loosely by DFT, which in a few left the potential's cell as it was.", "In our tests the cohesive energies of 22 transition metals missed by 0.4 eV per atom on average, and a compound carries its elements' errors in proportion.", "The states at the Fermi level are averaged over about 0.1 eV.", "A label such as Ag1 counts that element's sites, in the structure's order.", "The formation energy is relative to fcc Ag and fcc Au.", "Our list of phases has no other structure of this formula, so none was compared."], "structure": {"cell": {"a": 2.9, "b": 8.716, "c": 8.24}, "sites": [["Ag", "1a", 0, 0, 0], ["Ag", "1a", 0, 0, 0.4961], ["Ag", "1d", 0.5, 0.5, 0.2456], ["Ag", "2g", 0, 0.3346, 0.4986], ["Ag", "2h", 0.5, 0.1634, 0.7467], ["Au", "1d", 0.5, 0.5, 0.7459], ["Au", "2g", 0, 0.3306, 0.9955], ["Au", "2h", 0.5, 0.1697, 0.25]], "relaxed_in": "r²SCAN", "before_relaxation": {"source": "a calculated one from the Alexandria database", "space_group": "Pmm2", "cell": {"a": 2.915, "b": 8.754, "c": 8.439}, "sites": [["Ag", "1a", 0, 0, 0], ["Ag", "1a", 0, 0, 0.4973], ["Ag", "1d", 0.5, 0.5, 0.2467], ["Ag", "2g", 0, 0.3343, 0.4989], ["Ag", "2h", 0.5, 0.1644, 0.7479], ["Au", "1d", 0.5, 0.5, 0.7468], ["Au", "2g", 0, 0.3309, 0.9966], ["Au", "2h", 0.5, 0.1689, 0.2505]]}}, "values": {"formation_energy_eV_per_atom": -0.05, "energy_above_hull_meV_per_atom": 23, "cohesive_energy_eV_per_atom": 3.15, "band_gap_eV": 0.0, "states_at_fermi_level_per_eV_per_atom": 0.26, "unenhanced_sommerfeld_coefficient_mJ_per_K2_per_mol_of_atoms": 0.62, "density_g_per_cm3": 13.87, "volume_Å3_per_atom": 17.36, "magnetic_order": "none", "formation_energy_with_spin_orbit_eV_per_atom": -0.049, "band_gap_with_spin_orbit_eV": 0.0, "states_at_fermi_level_with_spin_orbit_per_eV_per_atom": 0.26, "dimensions_of_bonding": 3, "is_polar": true, "nearest_neighbours_Å": {"Ag–Ag": 2.85, "Ag–Au": 2.88}, "neighbours": {"Ag1 and Ag3": "6 Au at 2.88 to 2.92 Å and 6 Ag at 2.90 to 2.92 Å [cuboctahedron]", "Ag2 and Ag4": "8 Ag at 2.88 to 2.92 Å and 4 Au at 2.89 to 2.90 Å [cuboctahedron]", "Ag5": "9 Ag at 2.85 to 2.92 Å and 3 Au (2 at 2.90 and 1 at 2.93 Å) [cuboctahedron]", "Au1": "6 Ag (4 at 2.89 and 2 at 2.93 Å) and 6 Au (2 at 2.90 and 4 at 2.92 Å) [cuboctahedron]", "Au2": "5 Ag (1 at 2.88, 2 at 2.90 and 2 at 2.92 Å) and 7 Au at 2.90 to 2.95 Å [cuboctahedron]", "Au3": "7 Ag at 2.88 to 2.92 Å and 5 Au (2 at 2.90, 2 at 2.91 and 1 at 2.96 Å) [cuboctahedron]"}, "lowest_mixture_of_other_formulas": [{"formula": "Ag4Au3", "space_group": "Immm", "share_of_atoms": 0.933, "formation_energy_eV_per_atom": -0.074, "structure_is_from": "Alexandria"}, {"formula": "Ag3Au", "space_group": "Pm-3m", "share_of_atoms": 0.067, "formation_energy_eV_per_atom": -0.059, "structure_is_from": "the Materials Project"}], "energy_above_that_mixture_meV_per_atom": 23}, "notes_on_the_results": {"notes": ["The relaxed crystal is itself among the listed phases, one from Alexandria.", "No lower state came from starting with parallel spins."]}, "run_times": {"relaxation_and_ground_state": ["The learned potential PET-MAD, first guess at the structure, which DFT may not use (12 atoms): 9 s on 4 vCPUs (Intel Xeon).", "r²SCAN single point, 5 runs (12 atoms): from 19 s (40 k-points, spin-polarised) to 54 s (384 k-points) on 4 vCPUs (Intel Xeon), summing to 2.7 min.", "r²SCAN relaxation, 2 runs (12 atoms): 15 s (162 k-points, 6 steps) and 25 s (384 k-points, 5 steps) on 16 vCPUs (Intel Xeon).", "r²SCAN single point with band energies (12 atoms, 224 k-points, bands at 219 k-points): 23 s on 16 vCPUs (Intel Xeon).", "r²SCAN single point with density of states (12 atoms, 108 k-points, 864-point k-mesh for the density of states): 18 s on 16 vCPUs (Intel Xeon).", "r²SCAN+SOC single point with density of states (12 atoms, 108 k-points, 864-point k-mesh for the density of states): 91 s on 16 vCPUs (Intel Xeon).", "Together these used 57 vCPU-minutes."]}}